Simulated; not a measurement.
{"formula": "BiScO3", "space_group": "C2/m", "property": "relaxed structure and formation energy", "method": {"name": "r²SCAN", "program": "dft", "known_error": "On oxides and halides in our tests, it missed measured formation enthalpies by 0.07 eV per atom and volumes by 1% on average. Its competing phases and elements may have used any of our builds. Put on one zero, their energies agreed within 0.13 meV per atom in nine of ten, but about one magnetic run in fifty ended in another state."}, "notes": ["The values with spin–orbit coupling rest on a further run, with no atom moved. All the others leave it out. In our tests on four compounds of Pb, formation energies lay 0.12 eV per atom below measured enthalpies on average without the coupling, and 0.03 below with it.", "The hull is built from a list of measured and predicted phases of these elements, in the same method. Most of those were relaxed by a learned potential and then loosely by DFT, which in a few left the potential's cell as it was.", "In our tests the cohesive energies of 22 transition metals missed by 0.4 eV per atom on average, and a compound carries its elements' errors in proportion.", "Without spin–orbit coupling, which lowers free atoms of Tl, Pb, Bi and Po, the cohesive energy is too high.", "A label such as O1 counts that element's sites, in the structure's order.", "The formation energy is relative to rhombohedral Bi, hcp Sc (ferromagnetic in r²SCAN, unlike the real metal; the moments lower that metal by about 40 meV per Sc atom) and O₂ molecules.", "With spin–orbit coupling a gap in r²SCAN is usually too narrow, so it needn't be nearer the real one than the gap without."], "caution": "Some of these results are doubtful; see the notes after them.", "structure": {"cell": {"a": 11.039, "b": 3.971, "c": 6.573, "beta": 97.07}, "sites": [["Bi", "4i", 0.124, 0, 0.3504], ["Sc", "4i", 0.3658, 0, 0.0815], ["O", "4i", 0.1651, 0, 0.0093], ["O", "4i", 0.3167, 0, 0.3782], ["O", "4i", 0.4475, 0, 0.8021]], "relaxed_in": "r²SCAN", "before_relaxation": {"source": "a calculated one from the Alexandria database", "space_group": "C2/m", "cell": {"a": 11.318, "b": 3.957, "c": 6.591, "beta": 96.34}, "sites": [["Bi", "4i", 0.1258, 0, 0.3559], ["Sc", "4i", 0.3666, 0, 0.0801], ["O", "4i", 0.1674, 0, 0.0145], ["O", "4i", 0.3182, 0, 0.3806], ["O", "4i", 0.4519, 0, 0.8007]]}}, "values": {"formation_energy_eV_per_atom": -2.532, "energy_above_hull_meV_per_atom": 38, "cohesive_energy_eV_per_atom": 5.5, "band_gap_eV": 2.7, "gap_is_direct": false, "least_direct_gap_eV": 3.33, "density_g_per_cm3": 7.01, "volume_Å3_per_atom": 14.3, "magnetic_order": "none", "formation_energy_with_spin_orbit_eV_per_atom": -2.443, "band_gap_with_spin_orbit_eV": 2.48, "least_direct_gap_with_spin_orbit_eV": 3.14, "dimensions_of_bonding": 3, "is_polar": false, "nearest_neighbours_Å": {"Sc–O": 2.09, "Bi–O": 2.11}, "neighbours": {"Bi": "6 O (4 at 2.11 to 2.34 and 2 at 2.70 Å)", "Sc": "6 O at 2.09 to 2.21 Å", "O1": "3 Sc (2 at 2.09 and 1 at 2.21 Å) and 1 Bi at 2.34 Å", "O2": "1 Sc at 2.09 Å and 3 Bi (1 at 2.11 and 2 at 2.70 Å)", "O3": "2 Sc at 2.11 and 2.14 Å and 2 Bi at 2.32 Å"}, "shortest_distances_of_other_pairs_Å": {"Sc–Sc": 3.27, "Bi–Sc": 3.38, "Bi–Bi": 3.56}, "lowest_mixture_of_other_formulas": [{"formula": "Bi2O3", "space_group": "P2_1/c", "share_of_atoms": 0.5, "formation_energy_eV_per_atom": -1.284, "structure_is_from": "the Materials Project"}, {"formula": "Sc2O3", "space_group": "Ia-3", "share_of_atoms": 0.5, "formation_energy_eV_per_atom": -3.857, "structure_is_from": "the Materials Project"}], "energy_above_that_mixture_meV_per_atom": 38}, "measured": ["Measured on ScBiO3 (C2): volume 13.73 Å³/atom (diffraction)."], "notes_on_the_results": {"notes": ["A learned potential took the relaxation's first steps, and DFT finished it. Its relaxation looked for no distortion of lower symmetry, except any that an order of spins or orbitals brings. A separate calculation of its harmonic phonons, in the same method, gave an imaginary mode. That may mean that the crystal would distort at 0 K. These values are for the structure as given.", "Through its 6 O, Bi shares edges with 4 Bi and 3 Sc, and corners with 4 Sc. Through its 6 O, Sc shares edges with 3 Bi and 3 Sc, and corners with 4 Bi and 2 Sc (Sc–O–Sc 144°).", "The strongest bonds, judged by their lengths, form layers, but the longer bonds between those, of which the shortest is Bi–O at 2.70 Å, add up to enough for the network to count as three-dimensional. They wouldn't if all were about 0.1 Å longer, so calling it three-dimensional says little about how firmly the layers hold.", "Another structure of this formula, one from the Materials Project in space group C2/c, lies 13 meV per atom below the crystal. That structure has a formation energy of −2.545 eV per atom and 13.8 Å³ per atom, and is listed with 20 atoms in its primitive cell. On its own mesh of k-points, that structure's gap is 3.2 eV in r²SCAN.", "No moments survive from a start with parallel spins.", "The band gap is indirect, from a point near k = (0.07, 0.45, 0.01) to a point near k = (0.84, 0, 0.43). The least direct gap lies at a point near k = (0.87, 0.43, −0.34). Here k is in the reciprocal axes of the conventional cell.", "Without spin–orbit coupling, a wide gap in r²SCAN of an oxide of Bi is typically within about 10% of the measured edge of absorption."]}, "run_times": {"relaxation_and_ground_state": ["The learned potential PET-MAD, first guess at the structure, which DFT may not use (10 atoms): 20 s on 4 vCPUs (AMD EPYC).", "r²SCAN single point, 2 runs (10 atoms): 6 s (45 k-points) and 11 s (72 k-points, spin-polarised) on 4 vCPUs (AMD EPYC).", "r²SCAN relaxation (10 atoms, 72 k-points, 8 steps): 17 s on 4 vCPUs (AMD EPYC).", "r²SCAN relaxation (10 atoms, 288 k-points, 2 steps): 7 s on 16 vCPUs (AMD EPYC).", "r²SCAN single point with band energies, 3 runs (10 atoms, 72 k-points): from 10 s (bands at 41 k-points) to 15 s (bands at 114 k-points) on 4 vCPUs (AMD EPYC), summing to 36 s.", "r²SCAN+SOC single point with band energies, 2 runs (10 atoms, 45 k-points): 9 s (bands at 14 k-points) and 9 s (with a search for the band edges over many further k-points) on 16 vCPUs (AMD EPYC).", "Together these used 13 vCPU-minutes."]}}